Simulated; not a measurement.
{"material": "amorphous Sb₂₅As₂₃Ge₁₂Se₄₀", "family": "selector and phase-change alloys", "design": {"base": "Se", "second": "Ge", "second_percent": 12, "third": "Sb", "third_percent": 25, "fourth": "As", "fourth_percent": 23}, "nominal_atomic_percent": {"As": 23.0, "Ge": 12.0, "Sb": 25.0, "Se": 40.0}, "method": "A learned potential (a NEP) cooled 6 melts of about 100 atoms (starting temperature 1200 K) at 0.7 K/ps, under 0.3 GPa, and another, PET-MAD, annealed them. r²SCAN+rVV10 then relaxed each glass's atoms and volume at 0 K. The melts were cooled under a load, which was chosen to bring six trial glasses near their measured densities. So fast a quench leaves more disorder than a real glass has, and the composition may really crystallise or unmix. VASP then calculated the cells in r²SCAN+rVV10 at one k-point, without spin. A cell counts as relaxed if no force is over 0.15 eV/Å. A learned potential proposes how the ions follow a strain or a field, and directions in which it slides are pinned. That can leave one cell's modulus a fifth too high. The moduli are Voigt's averages, an upper bound. Neighbours are counted within 0.4 Å of the sum of their covalent radii but not across four-membered rings, and their means are over the atoms. The mean bond length averages each kind of bond's median. The formation energy is from the elements' crystals and molecules, whose runs had their own cutoff and k-meshes, with no correction. The electrons' responses are plain r²SCAN's. The spectrum is of independent electrons on a finer mesh, with the empty bands raised by HSE06's shift. Tauc's line is fitted where α is 100,000 to 400,000 per cm. The index is at 1550 nm, from that spectrum alone. The index leaves out the defects' absorption, below the Tauc gap or under 0.25 eV in r²SCAN. A nearly gapless cell's index can be a fifth from the others'.", "check_against_measurements": {"summary": "Against measurements on chalcogenide films and glasses, this method's mean error, and its root-mean-square error in a change, were: density 3% low and 4% (32 cases, and 1 with no value); Young's modulus 14% low and 20% (32 cases); index 7% high and 11% (18 cases); dielectric constant κ 4% high and 24% (8 cases, and 2 with no value); Tauc gap 22% low and 29% (27 cases). Over amorphous materials of all sorts, they were 1% high and 2% for 50 bond lengths, and 1% high and 13% for 53 coordination numbers. Between like materials the Tauc gap did no better than predicting no change. There were too few cases to judge dielectric constant κ. No formation energy or thermal conductivity was compared.", "properties": {"density": {"bar": "met", "least_change_taken_as_resolved": "10%"}, "Young's modulus": {"bar": "missed, with an error in a change of 20%, against a bar of 13% and 44% for predicting no change", "least_change_taken_as_resolved": "22%"}, "refractive index": {"bar": "missed, with an error in a change of 11%, against a bar of 3.5% and 22% for predicting no change", "least_change_taken_as_resolved": "13%"}, "mean bond length": {"bar": "missed, with an error in a change of 2.7% among films, against a bar of 2% and 22% for predicting no change", "least_change_taken_as_resolved": "4%"}, "mean coordination number": {"bar": "missed, with an error in a change of 13% (15% among films), against a bar of 10% and 69% for predicting no change", "least_change_taken_as_resolved": "17%"}}, "failed": {"Tauc gap, between like materials": "an error in a change of 29%, against a bar of 9% and 24% for predicting no change"}}, "remarks": ["Tauc's line is fitted to the cells' mean r²SCAN spectrum of independent electrons, raised by that much, where α is 100,000 to 400,000 cm⁻¹."], "density_g_per_cm3": {"mean": 4.984, "standard_error": 0.035, "cells": 6}, "youngs_modulus_gpa": {"mean": 21.744, "standard_error": 1.111, "cells": 6}, "refractive_index": {"mean": 3.417, "standard_error": 0.071, "cells": 4}, "static_dielectric_constant": {"mean": 16.108, "standard_error": 1.548, "cells": 3}, "tauc_gap_ev": {"mean": 1.096, "standard_error": 0.062, "cells": 4}, "mean_coordination": {"mean": 2.76, "standard_error": 0.012, "cells": 6}, "mean_bond_length_angstrom": {"mean": 2.561, "standard_error": 0.003, "cells": 6}, "formation_energy_ev_per_atom": {"mean": -0.069, "standard_error": 0.002, "cells": 6}, "reuss_lower_bound_on_youngs_modulus_gpa": 19.158, "neighbours": {"As": {"As": {"number": 1.174, "median_distance_angstrom": 2.491}, "Ge": {"number": 0.514, "median_distance_angstrom": 2.475}, "Sb": {"number": 0.935, "median_distance_angstrom": 2.707}, "Se": {"number": 0.457, "median_distance_angstrom": 2.421}}, "Ge": {"As": {"number": 0.986, "median_distance_angstrom": 2.475}, "Ge": {"number": 0.111, "median_distance_angstrom": 2.552}, "Sb": {"number": 0.208, "median_distance_angstrom": 2.716}, "Se": {"number": 2.639, "median_distance_angstrom": 2.39}}, "Sb": {"As": {"number": 0.86, "median_distance_angstrom": 2.707}, "Ge": {"number": 0.1, "median_distance_angstrom": 2.716}, "Sb": {"number": 0.547, "median_distance_angstrom": 2.927}, "Se": {"number": 1.56, "median_distance_angstrom": 2.634}}, "Se": {"As": {"number": 0.262, "median_distance_angstrom": 2.421}, "Ge": {"number": 0.792, "median_distance_angstrom": 2.39}, "Sb": {"number": 0.975, "median_distance_angstrom": 2.634}}}, "spectrum": {"note": "Near and below the gap it includes the defect states that so fast a quench leaves.", "photon_energy_ev": [0.1, 0.6, 1.1, 1.6, 2.1, 2.6, 3.1, 3.6, 4.1], "epsilon_2": [0.0, 0.0, 0.88, 3.582, 7.428, 10.278, 11.951, 12.372, 12.479]}, "notes_on_the_results": {"remarks": ["Cell 4 gave no response to a field. The electrons didn't reach self-consistency.", "HSE06's highest filled and lowest empty levels at Γ, which may be a defect's, lie 1.06, 1.08, 1.03, 1.14 eV apart in the cells. It puts the six levels on each side of the gap 0.37 eV further apart, on average, than r²SCAN does.", "The cells' own indices are 3.297, 3.616, 3.350, 3.396, and those cells' mean density is 4.945 g/cm³."]}, "run_times": ["melt and quench on a learned NEP in LAMMPS, and an anneal on PET-MAD-S 1.6, 6 runs (100 atoms): 950 to 1,051 s each on 4 vCPUs (AMD EPYC).", "r²SCAN+rVV10 relaxation in VASP, 6 runs (100 atoms): 681 to 2,418 s each on 16 vCPUs (AMD EPYC, Intel Xeon).", "r²SCAN response to a field in VASP, 3 runs (100 atoms): 1,236 to 1,782 s each on 16 vCPUs (AMD EPYC, Intel Xeon).", "r²SCAN+rVV10 force constants in VASP, 3 runs (100 atoms): 390 to 552 s each on 16 vCPUs (AMD EPYC).", "r²SCAN+rVV10 elastic constants in VASP, 6 runs (100 atoms): 653 to 1,448 s each on 16 vCPUs (AMD EPYC, Intel Xeon).", "HSE06 levels in VASP, 4 runs (100 atoms): 149 to 213 s each on 16 vCPUs (AMD EPYC, Intel Xeon).", "r²SCAN optical spectrum in VASP, 4 runs (100 atoms): 366 to 617 s each on 16 vCPUs (AMD EPYC, Intel Xeon).", "r²SCAN response to a field in VASP, with no result: 4,036 s on 16 vCPUs (AMD EPYC)."]}